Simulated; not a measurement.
{"formula": "MgMnV(PO4)2F2", "space_group": "P1", "property": "band gap and magnetic moments under pressure", "method": {"name": "r²SCAN+U (U = 1.7 eV on Mn and 1 eV on V), from cells of slightly less and more volume with the shape and atoms relaxed, at 0 K", "program": "dft", "known_error": "In our tests of r²SCAN on nine mostly stiff crystals without moments, the gap's dE/d ln V was on average 1.0 eV from the measured one and its dE/dP 7 meV per GPa, though a soft crystal's error per GPa can be many times that, and those tests say nothing of a magnet's slopes."}, "notes": ["The remaining notes are on the crystal's structure and ground state.", "In our tests on oxides, the gap in r²SCAN with a U missed measured ones by 0.5 eV on average, and was about as often too wide as too narrow.", "r²SCAN+U can choose the wrong magnetic order, or give one to a crystal that really has none."], "structure": {"cell": {"a": 5.201, "b": 5.268, "c": 7.288, "alpha": 110, "beta": 104.38, "gamma": 97.52}, "sites": [["Mg", "1a", 0, 0, 0], ["Mn", "1a", 0.6005, 0.9441, 0.346], ["V", "1a", 0.0887, 0.433, 0.8224], ["P", "1a", 0.5346, 0.571, 0.5993], ["P", "1a", 0.6379, 0.3192, 0.0753], ["O", "1a", 0.3257, 0.2278, 0.9755], ["O", "1a", 0.3813, 0.5906, 0.7557], ["O", "1a", 0.455, 0.7752, 0.5], ["O", "1a", 0.4623, 0.2745, 0.4367], ["O", "1a", 0.7291, 0.6212, 0.2226], ["O", "1a", 0.7399, 0.1127, 0.1725], ["O", "1a", 0.7948, 0.2718, 0.9156], ["O", "1a", 0.8433, 0.6671, 0.7273], ["F", "1a", 0.2008, 0.7604, 0.088], ["F", "1a", 0.9712, 0.1202, 0.5791]], "relaxed_in": "r²SCAN+U (U = 1.7 eV on Mn and 1 eV on V)", "starting_structure": "a calculated one from the Materials Project"}, "values": {"gap_slope_with_pressure_meV_per_GPa": 32.3, "gap_slope_with_log_volume_eV": -2.47, "least_direct_gap_slope_with_log_volume_eV": -2.48, "log_moment_slope_with_log_volume": 0.13, "hydrostatic_bulk_modulus_GPa": 76.5}, "ground_state": {"method": "r²SCAN+U", "program": "dft", "energy_above_hull_meV_per_atom": 66, "band_gap_eV": 0.68, "magnetic_order": "antiferromagnetic"}, "notes_on_the_results": {"notes": ["With 2% less and more volume (steps of 0.02 in ln V), and the shape and atoms relaxed, in the same magnetic order, the pressure changes by +1.58 and −1.48 GPa, which is a bulk modulus of 76.5 GPa. Each 1% of volume changes a by 0.26%, b by 0.20% and c by 0.42%, and the angles too.", "The r²SCAN+U gap changes by +48 meV when squeezed and by −51 meV when stretched, so dE/d ln V is −2.47 eV and dE/dP is 32.3 meV per GPa.", "The least direct gap changes by +48 meV when squeezed and by −51 meV when stretched, so its dE/d ln V is −2.48 eV and its dE/dP is 32.4 meV per GPa.", "The integral of the spin density's size, which is 0.42 μB per atom, changes by −0.25% when squeezed and by +0.29% when stretched, so d ln m/d ln V is 0.13.", "The remaining notes are on the crystal's structure and ground state.", "Another structure of this formula, one from the Materials Project in space group P-1, lies 11 meV per atom below the crystal."]}, "run_times": {"this_property": ["r²SCAN+U relaxation in a fixed cell, 9 runs (30 atoms, 140 k-points, spin-polarised): from 2.6 min (2 steps) to 7.0 min (6 steps) on 16 vCPUs (Intel Xeon), summing to 44 min.", "r²SCAN+U single point with band energies, 3 runs (30 atoms, 140 k-points, bands at 83 k-points, spin-polarised): 56 s to 2.5 min each on 16 vCPUs, summing to 5.4 min.", "Together these used 13 vCPU-hours."]}}